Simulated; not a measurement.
{"series": "The Si adatom on Ni3Si (L12)", "what_changes": "the face", "about": "These values are gathered from the members' own records, and the series may have further members that aren't given here. A pair of members is compared in the methods that have both. The methods disagree on it if two put it in opposite orders, each by more than any stated margin, and it's otherwise too close to tell if one is within that margin. Signs are counted likewise. A percentage is null where the mean size is within the margin. Agreement between methods doesn't show that they're right.", "quantities": [{"quantity": "its migration barrier in the easiest direction, in eV", "methods_and_checks": ["Plane-wave DFT, on the structures of each member's meta-GGA, which began from a learned potential's search. PBEsol and RPBE are single points. A migration barrier is the highest saddle of the lowest route found on which the defect advances without end, over the lowest form that has the same atoms, which needn't lie on that route. The faces are bare and relaxed, and are ideal cuts unless a note says otherwise. A plane's energy here is the mean of an ideal cut's two sides, so a single face of another plane can be lower. This method missed its lab check. The main method differed from 11 measured barriers of a metal's own adatom, on faces of Al, Cu, Ir, Rh and W, by 22% on average (9 too high), and gave no value for 1 more. Our limit for passing is 20%. Vacancies, formation energies and compounds' faces are unchecked."], "members": [{"member": "(100)"}, {"member": "(110)"}, {"member": "(111)"}]}, {"quantity": "its activation energy in the easiest direction, with its effective formation from the bulk at the exact composition, in eV", "methods_and_checks": ["Plane-wave DFT, on the structures of each member's meta-GGA, which began from a learned potential's search. PBEsol and RPBE are single points. A migration barrier is the highest saddle of the lowest route found on which the defect advances without end, over the lowest form that has the same atoms, which needn't lie on that route. The faces are bare and relaxed, and are ideal cuts unless a note says otherwise. A plane's energy here is the mean of an ideal cut's two sides, so a single face of another plane can be lower. This method missed its lab check. The main method differed from 11 measured barriers of a metal's own adatom, on faces of Al, Cu, Ir, Rh and W, by 22% on average (9 too high), and gave no value for 1 more. Our limit for passing is 20%. Vacancies, formation energies and compounds' faces are unchecked."], "members": [{"member": "(100)"}, {"member": "(110)"}, {"member": "(111)"}]}]}